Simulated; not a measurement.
{"material": "amorphous Sc₀.₆Ti₀.₄O₁.₇ on Si", "family": "amorphous insulators on silicon, germanium and other cubic channels", "design": {"channel": "Si", "host": "Sc", "guest": "Ti", "share": 0.4, "nitrogen": 0}, "what": "one periodic stack of amorphous Sc₀.₆Ti₀.₄O₁.₇ and Si(001), with two interfaces", "formula": "Sc26Ti17O89Si88", "method": "A stack is periodic, with two abrupt interfaces on Si(001), and has no native oxide, interlayer, hydrogen or fixed charge. The insulator has just enough extra anions to take the electrons of the faces' cut bonds. The insulator was melted and quenched between the faces by the learned potential PET-MAD, with every mass set to 25 u, under restraints that keep the channel whole, its back bonds free of anions, the anions apart and the film unpolarised. Then r²SCAN relaxed it for up to about eight steps at one k-point, with the channel's inner planes held, and lined up the two sides by the potentials at their atoms. The insulator's edges are medians over 6 cells of the glass alone, which PET-MAD quenched and r²SCAN relaxed. They are from PBE0 with 1/ε∞ of exact exchange, in one snapshot of PET-MAD's zero-point and 300 K vibrations. The channel's edges are HSE06's at r²SCAN's lattice, with the valence edge raised as spin–orbit coupling raises r²SCAN's. The code is our DFT code, but for the channel's lattice and spin–orbit shift and the glass's ε∞, which are VASP's.", "check_against_measurements": {"summary": "This method failed its check, against internal photoemission from one group on 12 channels and photoemission from seven groups on silicon. Between channels, a change in the insulator's conduction edge over the channel's valence edge was 0.68 eV off (root mean square), where 0.5 was allowed and predicting no change gives 0.70. A change of insulator was 0.69 eV off for electrons, against 0.64, and 0.87 for holes, against 0.92. Without silica, both were about twice as far off as predicting no change. Against internal photoemission, the conduction edges of insulators other than silica lay 0.5 eV too low on silicon, on average, and 0.5 eV too high on germanium. Barriers for holes were 0.7 eV too high on average, and Al₂O₃'s and HfO₂'s on silicon 0.9 to 2.3 eV too high. Nine of the alloy channels weren't compared, SiGe among them. The channel's gap, which the barrier for electrons subtracts, is unchecked, as are the density, the permittivity and the bonds.", "properties": {}}, "caveats": ["The potential feels no long-range field, and it sets where the ions near the interface end up, and so the interface's dipole. Melting eight pairs again in r²SCAN moved their mean barriers by up to 0.7 eV, and the standard errors leave that out.", "A stack has a gap if r²SCAN gives it over 0.3 eV at its one k-point. The others are averaged in, and the mean is unsound if they are the majority.", "By our own rule, a cell is partly crystallised if its cations' strongest Bragg peak is over half a perfect crystal's. Glassy ones have 0.15 to 0.4 of it, and some lie between.", "The hybrid's gaps of these glasses can miss those of real films by about 2 eV either way. Silica's is 9.9 eV against a measured 8.9 (Afanas'ev and Stesmans, 2000)."], "against_photoemission": "This very pair wasn't compared. In the check's Sc₂O₃ on Si, the insulator's conduction edge over the channel's valence edge is 0.33 eV below one group's measured value, and the barrier for holes is 0.51 eV above what follows from that group's gap of the insulator. This design may miss by another amount.", "this_stack": {"electron_barrier_ev": 0.002, "hole_barrier_ev": 4.114, "r2scan_gap_at_one_k_point_ev": 0.051}, "mean_of_all_stacks": {"electron_barrier_ev": 0.532, "hole_barrier_ev": 3.584, "percent_with_a_gap": 70.0}, "partly_crystallised": false, "strongest_bragg_peak_of_the_cations": 0.259, "mean_atom_of_the_channel_faces": {"bonds_to_insulator_anions": 2.0, "bonds_to_insulator_cations": 0.0, "bonds_along_the_face": 0.0, "share_with_under_four_bonds": 0.0}, "largest_force_left_ev_angstrom": 0.072, "quench_ps": 14.1, "structure_from_learned_potential": {"lattice_angstrom": [[10.88, 0.0, 0.0], [0.0, 10.88, 0.0], [0.0, 0.0, 31.369]], "sites_fractional": [["Si", 0.0102, 0.0252, 0.4412], ["Si", 0.2314, 0.2243, 0.4414], ["Si", 0.97, 0.477, 0.4327], ["Si", 0.261, 0.76, 0.4379], ["Si", 0.4642, 0.9751, 0.4374], ["Si", 0.7675, 0.2642, 0.4348], ["Si", 0.5096, 0.5196, 0.431], ["Si", 0.72, 0.7174, 0.4286], ["Si", 0.1257, 0.3702, 0.3948], ["Si", 0.3652, 0.1195, 0.3923], ["Si", 0.1149, 0.8727, 0.3965], ["Si", 0.3672, 0.6274, 0.3895], ["Si", 0.6181, 0.3678, 0.3921], ["Si", 0.8759, 0.1242, 0.3913], ["Si", 0.616, 0.8754, 0.3924], ["Si", 0.8675, 0.6158, 0.3871], ["Si", 0.0019, 0.2491, 0.3479], ["Si", 0.2413, 0.9943, 0.3487], ["Si", 0.9971, 0.7492, 0.3486], ["Si", 0.246, 0.4955, 0.3484], ["Si", 0.4937, 0.244, 0.3485], ["Si", 0.7477, 0.9979, 0.3489], ["Si", 0.4966, 0.7507, 0.3468], ["Si", 0.7421, 0.4907, 0.3458], ["Si", 0.125, 0.125, 0.3035], ["Si", 0.375, 0.375, 0.3035], ["Si", 0.125, 0.625, 0.3035], ["Si", 0.375, 0.875, 0.3035], ["Si", 0.625, 0.125, 0.3035], ["Si", 0.875, 0.375, 0.3035], ["Si", 0.625, 0.625, 0.3035], ["Si", 0.875, 0.875, 0.3035], ["Si", 0.0, 0.0, 0.2601], ["Si", 0.25, 0.25, 0.2601], ["Si", 0.0, 0.5, 0.2601], ["Si", 0.25, 0.75, 0.2601], ["Si", 0.5, 0.0, 0.2601], ["Si", 0.75, 0.25, 0.2601], ["Si", 0.5, 0.5, 0.2601], ["Si", 0.75, 0.75, 0.2601], ["Si", 0.125, 0.375, 0.2168], ["Si", 0.375, 0.125, 0.2168], ["Si", 0.125, 0.875, 0.2168], ["Si", 0.375, 0.625, 0.2168], ["Si", 0.625, 0.375, 0.2168], ["Si", 0.875, 0.125, 0.2168], ["Si", 0.625, 0.875, 0.2168], ["Si", 0.875, 0.625, 0.2168], ["Si", 0.0, 0.25, 0.1734], ["Si", 0.25, 0.0, 0.1734], ["Si", 0.0, 0.75, 0.1734], ["Si", 0.25, 0.5, 0.1734], ["Si", 0.5, 0.25, 0.1734], ["Si", 0.75, 0.0, 0.1734], ["Si", 0.5, 0.75, 0.1734], ["Si", 0.75, 0.5, 0.1734], ["Si", 0.125, 0.125, 0.1301], ["Si", 0.375, 0.375, 0.1301], ["Si", 0.125, 0.625, 0.1301], ["Si", 0.375, 0.875, 0.1301], ["Si", 0.625, 0.125, 0.1301], ["Si", 0.875, 0.375, 0.1301], ["Si", 0.625, 0.625, 0.1301], ["Si", 0.875, 0.875, 0.1301], ["Si", 0.9982, 0.0007, 0.0859], ["Si", 0.2499, 0.2487, 0.0853], ["Si", 0.9983, 0.5034, 0.0868], ["Si", 0.2525, 0.7484, 0.0865], ["Si", 0.4944, 0.0038, 0.0869], ["Si", 0.7529, 0.2453, 0.0866], ["Si", 0.5025, 0.4986, 0.0859], ["Si", 0.7495, 0.7501, 0.0853], ["Si", 0.1215, 0.3755, 0.0442], ["Si", 0.3696, 0.1222, 0.0395], ["Si", 0.1223, 0.8734, 0.0443], ["Si", 0.3816, 0.6253, 0.0423], ["Si", 0.6276, 0.3696, 0.0438], ["Si", 0.8729, 0.1192, 0.0406], ["Si", 0.6196, 0.8783, 0.0451], ["Si", 0.8774, 0.6282, 0.0408], ["Si", 0.9824, 0.2662, 0.0001], ["Si", 0.2584, 0.9707, 0.9971], ["Si", 0.0254, 0.7346, 0.9968], ["Si", 0.23, 0.5209, 0.0031], ["Si", 0.523, 0.2266, 0.9998], ["Si", 0.723, 0.0111, 0.9979], ["Si", 0.4821, 0.7766, 0.9989], ["Si", 0.7764, 0.4726, 0.0024], ["O", 0.5503, 0.9325, 0.8644], ["O", 0.8786, 0.3702, 0.9867], ["O", 0.9338, 0.7748, 0.6307], ["O", 0.4722, 0.2807, 0.9556], ["O", 0.1987, 0.113, 0.653], ["O", 0.5487, 0.1601, 0.6502], ["O", 0.449, 0.2206, 0.8126], ["Sc", 0.6307, 0.8887, 0.5826], ["Sc", 0.027, 0.5846, 0.8414], ["O", 0.9989, 0.5051, 0.5742], ["Sc", 0.3523, 0.3588, 0.9209], ["O", 0.2374, 0.0055, 0.7355], ["Sc", 0.8482, 0.8427, 0.5191], ["O", 0.4755, 0.4866, 0.7834], ["O", 0.5733, 0.3735, 0.6258], ["O", 0.1228, 0.1225, 0.4531], ["Sc", 0.5901, 0.0213, 0.6898], ["O", 0.0164, 0.5312, 0.4771], ["O", 0.0148, 0.7847, 0.948], ["Ti", 0.7742, 0.6994, 0.8337], ["Ti", 0.1915, 0.6909, 0.6641], ["Sc", 0.8662, 0.6391, 0.5899], ["Ti", 0.3859, 0.4199, 0.5248], ["Ti", 0.7307, 0.5874, 0.6862], ["O", 0.9894, 0.7414, 0.5459], ["O", 0.3426, 0.6919, 0.6885], ["O", 0.7519, 0.0105, 0.7204], ["Ti", 0.5626, 0.6352, 0.7705], ["O", 0.3673, 0.8632, 0.4473], ["O", 0.9852, 0.9766, 0.7969], ["O", 0.4386, 0.4693, 0.4733], ["O", 0.4118, 0.7026, 0.7851], ["O", 0.9418, 0.0976, 0.8767], ["O", 0.2993, 0.2569, 0.4873], ["Sc", 0.6491, 0.8457, 0.9116], ["Ti", 0.0962, 0.144, 0.5914], ["Sc", 0.562, 0.3701, 0.8251], ["Ti", 0.1494, 0.9684, 0.811], ["Sc", 0.3814, 0.1221, 0.7602], ["O", 0.8367, 0.7138, 0.7098], ["O", 0.1253, 0.7878, 0.711], ["O", 0.8484, 0.269, 0.7286], ["O", 0.6738, 0.455, 0.7155], ["O", 0.7496, 0.9806, 0.5454], ["O", 0.111, 0.5429, 0.6704], ["Sc", 0.8066, 0.4198, 0.771], ["Sc", 0.3301, 0.8298, 0.744], ["O", 0.0473, 0.2069, 0.959], ["Sc", 0.499, 0.7602, 0.6606], ["O", 0.9837, 0.9907, 0.6887], ["O", 0.2755, 0.4726, 0.9574], ["O", 0.987, 0.2225, 0.5528], ["O", 0.978, 0.4104, 0.8101], ["Sc", 0.1035, 0.1081, 0.9114], ["Ti", 0.7443, 0.158, 0.7535], ["Sc", 0.1097, 0.6052, 0.5209], ["O", 0.7536, 0.4846, 0.57], ["O", 0.2482, 0.0858, 0.5704], ["O", 0.2418, 0.2293, 0.89], ["O", 0.4725, 0.962, 0.7706], ["O", 0.7226, 0.5324, 0.9588], ["O", 0.67, 0.8946, 0.648], ["O", 0.1693, 0.6527, 0.8709], ["O", 0.9499, 0.5042, 0.7359], ["Ti", 0.719, 0.5322, 0.9015], ["O", 0.2868, 0.3647, 0.637], ["Sc", 0.1567, 0.8019, 0.91], ["O", 0.2029, 0.8768, 0.6404], ["O", 0.5842, 0.1777, 0.7318], ["O", 0.1321, 0.6294, 0.9911], ["Ti", 0.5963, 0.9365, 0.8115], ["O", 0.6168, 0.6174, 0.4453], ["Sc", 0.8355, 0.1262, 0.5251], ["O", 0.3823, 0.4159, 0.8592], ["Ti", 0.2983, 0.2621, 0.8351], ["Ti", 0.58, 0.214, 0.5926], ["Sc", 0.8408, 0.8786, 0.6774], ["O", 0.3621, 0.8641, 0.988], ["O", 0.1363, 0.9412, 0.8693], ["O", 0.5879, 0.6874, 0.7164], ["O", 0.2337, 0.3763, 0.7976], ["O", 0.1131, 0.3219, 0.7183], ["O", 0.2359, 0.4696, 0.5447], ["Ti", 0.6064, 0.511, 0.5934], ["Ti", 0.1405, 0.9691, 0.6881], ["O", 0.1976, 0.9846, 0.9495], ["Ti", 0.0905, 0.4209, 0.7686], ["O", 0.4705, 0.281, 0.5501], ["O", 0.4837, 0.0379, 0.4835], ["O", 0.7058, 0.2883, 0.7952], ["O", 0.4796, 0.5255, 0.5579], ["Sc", 0.5372, 0.3124, 0.6884], ["O", 0.7901, 0.7725, 0.4686], ["O", 0.9267, 0.6998, 0.8041], ["O", 0.7033, 0.5563, 0.8003], ["O", 0.6258, 0.123, 0.988], ["O", 0.4561, 0.8323, 0.6036], ["O", 0.1825, 0.6665, 0.6044], ["O", 0.9404, 0.9961, 0.4869], ["O", 0.6534, 0.6743, 0.8796], ["O", 0.6403, 0.406, 0.8807], ["Sc", 0.069, 0.8314, 0.5949], ["O", 0.2134, 0.7046, 0.4825], ["O", 0.7401, 0.2231, 0.5786], ["O", 0.7323, 0.0493, 0.8066], ["O", 0.2393, 0.1195, 0.8081], ["O", 0.0125, 0.0092, 0.593], ["O", 0.6277, 0.6256, 0.6382], ["O", 0.0372, 0.3061, 0.6295], ["Sc", 0.1591, 0.4765, 0.6067], ["O", 0.7378, 0.2017, 0.4802], ["Ti", 0.2288, 0.2689, 0.6768], ["Sc", 0.3619, 0.983, 0.619], ["Sc", 0.9675, 0.3975, 0.6829], ["O", 0.366, 0.2522, 0.7108], ["O", 0.7367, 0.7473, 0.5642], ["Sc", 0.8921, 0.3564, 0.5844], ["Ti", 0.8742, 0.0, 0.8396], ["O", 0.2123, 0.831, 0.7933], ["O", 0.8427, 0.5035, 0.65], ["O", 0.8022, 0.8563, 0.8614], ["O", 0.4311, 0.9281, 0.6829], ["O", 0.5461, 0.7566, 0.9534], ["O", 0.7472, 0.941, 0.9536], ["O", 0.6501, 0.779, 0.7979], ["Sc", 0.3191, 0.5514, 0.8126], ["Sc", 0.3879, 0.1273, 0.5259], ["O", 0.8633, 0.5778, 0.872], ["Sc", 0.9971, 0.6856, 0.7447], ["O", 0.1405, 0.5813, 0.7811], ["O", 0.5047, 0.0593, 0.5782], ["O", 0.8674, 0.373, 0.4449]]}, "structure_after_r2scan": {"lattice_angstrom": [[10.88, 0.0, 0.0], [0.0, 10.88, 0.0], [0.0, 0.0, 31.369]], "sites_fractional": [["Si", 0.0173, 0.0309, 0.4367], ["Si", 0.2379, 0.2265, 0.4379], ["Si", 0.9758, 0.4792, 0.4322], ["Si", 0.2687, 0.7663, 0.4361], ["Si", 0.4699, 0.9813, 0.4376], ["Si", 0.7732, 0.2682, 0.4325], ["Si", 0.5186, 0.5264, 0.4309], ["Si", 0.7275, 0.7235, 0.4285], ["Si", 0.1309, 0.3746, 0.3941], ["Si", 0.3717, 0.1215, 0.391], ["Si", 0.1193, 0.8744, 0.3953], ["Si", 0.3729, 0.63, 0.3896], ["Si", 0.6217, 0.3719, 0.392], ["Si", 0.8782, 0.1275, 0.3892], ["Si", 0.6204, 0.8798, 0.393], ["Si", 0.8722, 0.619, 0.3874], ["Si", 0.0055, 0.253, 0.3474], ["Si", 0.245, 0.9963, 0.3482], ["Si", 0.9998, 0.7508, 0.3481], ["Si", 0.2499, 0.4992, 0.348], ["Si", 0.4977, 0.2476, 0.348], ["Si", 0.7493, 0.9995, 0.3481], ["Si", 0.5006, 0.7541, 0.347], ["Si", 0.7457, 0.4943, 0.346], ["Si", 0.125, 0.125, 0.3035], ["Si", 0.375, 0.375, 0.3035], ["Si", 0.125, 0.625, 0.3035], ["Si", 0.375, 0.875, 0.3035], ["Si", 0.625, 0.125, 0.3035], ["Si", 0.875, 0.375, 0.3035], ["Si", 0.625, 0.625, 0.3035], ["Si", 0.875, 0.875, 0.3035], ["Si", 0.0, 0.0, 0.2601], ["Si", 0.25, 0.25, 0.2601], ["Si", 0.0, 0.5, 0.2601], ["Si", 0.25, 0.75, 0.2601], ["Si", 0.5, 0.0, 0.2601], ["Si", 0.75, 0.25, 0.2601], ["Si", 0.5, 0.5, 0.2601], ["Si", 0.75, 0.75, 0.2601], ["Si", 0.125, 0.375, 0.2168], ["Si", 0.375, 0.125, 0.2168], ["Si", 0.125, 0.875, 0.2168], ["Si", 0.375, 0.625, 0.2168], ["Si", 0.625, 0.375, 0.2168], ["Si", 0.875, 0.125, 0.2168], ["Si", 0.625, 0.875, 0.2168], ["Si", 0.875, 0.625, 0.2168], ["Si", 0.0, 0.25, 0.1734], ["Si", 0.25, 0.0, 0.1734], ["Si", 0.0, 0.75, 0.1734], ["Si", 0.25, 0.5, 0.1734], ["Si", 0.5, 0.25, 0.1734], ["Si", 0.75, 0.0, 0.1734], ["Si", 0.5, 0.75, 0.1734], ["Si", 0.75, 0.5, 0.1734], ["Si", 0.125, 0.125, 0.1301], ["Si", 0.375, 0.375, 0.1301], ["Si", 0.125, 0.625, 0.1301], ["Si", 0.375, 0.875, 0.1301], ["Si", 0.625, 0.125, 0.1301], ["Si", 0.875, 0.375, 0.1301], ["Si", 0.625, 0.625, 0.1301], ["Si", 0.875, 0.875, 0.1301], ["Si", 0.998, 0.0016, 0.0861], ["Si", 0.2498, 0.2509, 0.0848], ["Si", 1.0, 0.5023, 0.0872], ["Si", 0.254, 0.7469, 0.0869], ["Si", 0.4955, 0.0031, 0.0868], ["Si", 0.7532, 0.2457, 0.086], ["Si", 0.5023, 0.4985, 0.0855], ["Si", 0.7493, 0.7507, 0.0855], ["Si", 0.1247, 0.3814, 0.0429], ["Si", 0.3714, 0.1237, 0.0397], ["Si", 0.1243, 0.8731, 0.0457], ["Si", 0.382, 0.6257, 0.0412], ["Si", 0.6277, 0.3709, 0.0426], ["Si", 0.8754, 0.1208, 0.0395], ["Si", 0.6216, 0.8794, 0.0444], ["Si", 0.8779, 0.6266, 0.0419], ["Si", 0.9857, 0.2708, 0.0003], ["Si", 0.2624, 0.97, 0.9996], ["Si", 0.0236, 0.7356, 0.9998], ["Si", 0.2303, 0.5279, 0.0003], ["Si", 0.5241, 0.2265, 0.9993], ["Si", 0.7239, 0.0138, 0.9977], ["Si", 0.4834, 0.7773, 0.999], ["Si", 0.7795, 0.473, 0.0024], ["O", 0.5745, 0.9167, 0.8644], ["O", 0.8805, 0.3717, 0.9852], ["O", 0.9625, 0.7827, 0.6292], ["O", 0.4717, 0.2828, 0.9552], ["O", 0.2309, 0.1191, 0.6523], ["O", 0.6483, 0.2004, 0.6515], ["O", 0.4776, 0.2109, 0.8125], ["Sc", 0.6607, 0.904, 0.5807], ["Sc", 0.0525, 0.5793, 0.8408], ["O", 0.024, 0.5175, 0.5755], ["Sc", 0.3642, 0.3681, 0.9184], ["O", 0.2808, 0.007, 0.7315], ["Sc", 0.8707, 0.8552, 0.5158], ["O", 0.5108, 0.4661, 0.7745], ["O", 0.5845, 0.4006, 0.6269], ["O", 0.1269, 0.1285, 0.4492], ["Sc", 0.6398, 0.043, 0.6821], ["O", 0.0221, 0.5329, 0.4773], ["O", 0.9956, 0.7937, 0.9527], ["Ti", 0.8033, 0.6929, 0.8331], ["Ti", 0.2338, 0.7106, 0.6644], ["Sc", 0.8886, 0.6552, 0.5874], ["Ti", 0.4157, 0.4514, 0.5296], ["Ti", 0.7741, 0.5839, 0.685], ["O", 0.011, 0.7512, 0.5447], ["O", 0.3857, 0.7229, 0.6891], ["O", 0.7817, 0.0057, 0.721], ["Ti", 0.5954, 0.6245, 0.7671], ["O", 0.3717, 0.8708, 0.4474], ["O", 0.0099, 0.9867, 0.7986], ["O", 0.4522, 0.4774, 0.4749], ["O", 0.4408, 0.6848, 0.7821], ["O", 0.9532, 0.1027, 0.8783], ["O", 0.3067, 0.2543, 0.4836], ["Sc", 0.6635, 0.8323, 0.9147], ["Ti", 0.1158, 0.1569, 0.5882], ["Sc", 0.5895, 0.3614, 0.8238], ["Ti", 0.1689, 0.9647, 0.8173], ["Sc", 0.4197, 0.1173, 0.7575], ["O", 0.878, 0.7078, 0.707], ["O", 0.1568, 0.7962, 0.711], ["O", 0.8734, 0.2557, 0.7299], ["O", 0.7131, 0.4527, 0.7163], ["O", 0.7754, 0.9958, 0.544], ["O", 0.1617, 0.5651, 0.6738], ["Sc", 0.8388, 0.4144, 0.7734], ["Sc", 0.3514, 0.8285, 0.7494], ["O", 0.0542, 0.2189, 0.9583], ["Sc", 0.5449, 0.7838, 0.661], ["O", 0.0145, 0.9993, 0.6879], ["O", 0.2769, 0.4742, 0.9549], ["O", 0.0089, 0.2333, 0.5494], ["O", 0.0074, 0.3979, 0.8084], ["Sc", 0.1152, 0.1158, 0.9138], ["Ti", 0.768, 0.1463, 0.7567], ["Sc", 0.1244, 0.607, 0.5186], ["O", 0.7773, 0.5005, 0.5696], ["O", 0.2736, 0.0999, 0.5691], ["O", 0.2556, 0.2338, 0.8877], ["O", 0.4929, 0.9511, 0.7733], ["O", 0.7323, 0.5364, 0.9576], ["O", 0.712, 0.903, 0.6454], ["O", 0.1552, 0.6665, 0.8786], ["O", 0.9771, 0.4885, 0.7324], ["Ti", 0.7419, 0.5246, 0.9007], ["O", 0.2964, 0.367, 0.6324], ["Sc", 0.1466, 0.803, 0.9194], ["O", 0.2322, 0.889, 0.6393], ["O", 0.6115, 0.1708, 0.7333], ["O", 0.1387, 0.6425, 0.9852], ["Ti", 0.6207, 0.9233, 0.8121], ["O", 0.6245, 0.6243, 0.4459], ["Sc", 0.8541, 0.1411, 0.5203], ["O", 0.4024, 0.4153, 0.8537], ["Ti", 0.3228, 0.2499, 0.8335], ["Ti", 0.6098, 0.2403, 0.5931], ["Sc", 0.8774, 0.8798, 0.6781], ["O", 0.3645, 0.8648, 0.986], ["O", 0.1407, 0.9416, 0.8734], ["O", 0.6266, 0.6815, 0.7143], ["O", 0.2645, 0.3512, 0.79], ["O", 0.1385, 0.3151, 0.7132], ["O", 0.2593, 0.4867, 0.5464], ["Ti", 0.6338, 0.5323, 0.5943], ["Ti", 0.1728, 0.9784, 0.6871], ["O", 0.1955, 0.9891, 0.9527], ["Ti", 0.1166, 0.4087, 0.7658], ["O", 0.4916, 0.305, 0.5503], ["O", 0.4922, 0.0431, 0.4844], ["O", 0.7366, 0.2811, 0.7965], ["O", 0.5069, 0.5627, 0.5591], ["Sc", 0.5828, 0.3274, 0.6917], ["O", 0.8008, 0.779, 0.4683], ["O", 0.9509, 0.6838, 0.7993], ["O", 0.7259, 0.5448, 0.8], ["O", 0.626, 0.1235, 0.9857], ["O", 0.4902, 0.8423, 0.6031], ["O", 0.2124, 0.6831, 0.6045], ["O", 0.9524, 0.0051, 0.4838], ["O", 0.679, 0.6665, 0.8788], ["O", 0.657, 0.4008, 0.8803], ["Sc", 0.097, 0.8404, 0.593], ["O", 0.2233, 0.7085, 0.4808], ["O", 0.7612, 0.247, 0.5722], ["O", 0.7542, 0.0388, 0.808], ["O", 0.2691, 0.1036, 0.8082], ["O", 0.0397, 0.0177, 0.5909], ["O", 0.6801, 0.6441, 0.6369], ["O", 0.0415, 0.2929, 0.6278], ["Sc", 0.1825, 0.4995, 0.6086], ["O", 0.7419, 0.2038, 0.4777], ["Ti", 0.2654, 0.2718, 0.6756], ["Sc", 0.3894, 0.9928, 0.617], ["Sc", 0.9703, 0.3544, 0.685], ["O", 0.4079, 0.2584, 0.7066], ["O", 0.7609, 0.7625, 0.562], ["Sc", 0.9161, 0.368, 0.5839], ["Ti", 0.8987, 0.997, 0.8419], ["O", 0.2315, 0.829, 0.7958], ["O", 0.8719, 0.4842, 0.6494], ["O", 0.834, 0.845, 0.86], ["O", 0.4791, 0.9625, 0.6755], ["O", 0.5494, 0.7517, 0.9535], ["O", 0.7513, 0.9422, 0.9534], ["O", 0.6773, 0.7681, 0.7965], ["Sc", 0.3552, 0.5234, 0.8022], ["Sc", 0.4039, 0.1521, 0.5234], ["O", 0.8853, 0.5658, 0.869], ["Sc", 0.0381, 0.6682, 0.7408], ["O", 0.1724, 0.5685, 0.7803], ["O", 0.5351, 0.0855, 0.586], ["O", 0.8744, 0.3742, 0.4449]]}, "definitions": "The barrier for holes is the channel's valence edge less the insulator's, and that for electrons is the insulator's conduction edge less the channel's. By our own rule, the glass's valence edge passes over one filled level for every 20 anions, which in oxides usually puts it 0.2 to 0.7 eV under the highest, and with nitrogen can put it further. Its conduction edge passes over up to as many empty levels that are spread over fewer than ten atoms.", "run_times": ["r²SCAN and HSE06 on the channel's crystal in our DFT code (8 atoms): 26 s on 16 vCPUs (Intel Xeon).", "melt, quench and vibrations of the glass with PET-MAD, 6 runs (108 atoms): 1,281 to 2,616 s each on 4 vCPUs (AMD EPYC, Intel Xeon).", "r²SCAN relaxation of the glass in our DFT code, 6 runs (108 atoms): 129 to 663 s each on 16 vCPUs (AMD EPYC, Intel Xeon).", "levels of the glass in our DFT code, once with HSE06 and twice with dielectric-dependent PBE0, 6 runs (108 atoms): 391 to 522 s each on 16 vCPUs (AMD EPYC, Intel Xeon).", "melt and quench of the insulator on the channel with PET-MAD, 10 runs (220 atoms): 527 to 1,508 s each on 16 vCPUs (AMD EPYC, Intel Xeon).", "r²SCAN relaxation of the stack in our DFT code, 10 runs (220 atoms): 136 to 450 s each on 16 vCPUs (AMD EPYC, Intel Xeon)."]}